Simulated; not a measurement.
{"formula": "Zr2MnAl3", "space_group": "R-3m", "property": "relaxed structure and formation energy", "method": {"name": "r²SCAN", "program": "dft", "known_error": "On magnetic metals in our tests, it missed measured formation enthalpies by 0.08 eV per atom and volumes by 2% on average. Its competing phases and elements may have used any of our builds. Put on one zero, their energies agreed within 0.13 meV per atom in nine of ten, but about one magnetic run in fifty ended in another state."}, "notes": ["A learned potential took the relaxation's first steps, and DFT finished it. No distortion of lower symmetry was looked for, except any that an order of spins or orbitals brings, so the crystal may be unstable against one.", "In our tests the cohesive energies of 22 transition metals missed by 0.4 eV per atom on average, and a compound carries its elements' errors in proportion.", "The states at the Fermi level are averaged over about 0.1 eV.", "The formation energy is relative to ω-Zr (lower in r²SCAN than its usual form), antiferromagnetic δ-Mn (lower in r²SCAN than its usual form) and fcc Al.", "r²SCAN can give a metal moments that are too large, or that the real one lacks, and can choose the wrong order."], "caution": "Some of these results are doubtful; see the notes after them.", "structure": {"cell": {"a": 5.316, "c": 12.876}, "sites": [["Zr", "6c", 0, 0, 0.3732], ["Mn", "3a", 0, 0, 0], ["Al", "9d", 0.5, 0, 0.5]], "relaxed_in": "r²SCAN", "before_relaxation": {"source": "a calculated one from the Alexandria database", "space_group": "R-3m", "cell": {"a": 5.307, "c": 12.758}, "sites": [["Zr", "6c", 0, 0, 0.372], ["Mn", "3a", 0, 0, 0], ["Al", "9d", 0.5, 0, 0.5]]}}, "values": {"formation_energy_eV_per_atom": -0.535, "energy_above_hull_meV_per_atom": 9, "cohesive_energy_eV_per_atom": 4.77, "band_gap_eV": 0.0, "states_at_fermi_level_per_eV_per_atom": 0.72, "unenhanced_sommerfeld_coefficient_mJ_per_K2_per_mol_of_atoms": 1.69, "density_g_per_cm3": 5.03, "volume_Å3_per_atom": 17.51, "magnetic_order": "antiferromagnetic", "kind_of_order_is_decided_in_this_method": false, "net_moment_μB_per_formula_unit": 0.0, "dimensions_of_bonding": 3, "is_polar": false, "nearest_neighbours_Å": {"Mn–Al": 2.64, "Zr–Al": 3.07}, "neighbours": {"Zr": "9 Al (3 at 3.07 and 6 at 3.12 Å), 3 Mn at 3.11 Å and 4 Zr (3 at 3.24 and 1 at 3.27 Å)", "Mn": "6 Al at 2.64 Å and 6 Zr at 3.11 Å [icosahedron]", "Al": "2 Mn at 2.64 Å, 4 Al at 2.66 Å and 6 Zr (2 at 3.07 and 4 at 3.12 Å) [icosahedron]"}, "lowest_mixture_of_other_formulas": [{"formula": "ZrAl2", "space_group": "P6_3/mmc", "share_of_atoms": 0.5, "formation_energy_eV_per_atom": -0.607, "structure_is_from": "the Materials Project"}, {"formula": "ZrMnAl", "space_group": "Cmcm", "share_of_atoms": 0.5, "formation_energy_eV_per_atom": -0.447, "structure_is_from": "our own calculations"}], "energy_above_that_mixture_meV_per_atom": -8}, "notes_on_the_results": {"notes": ["The hull is built from a list of measured and predicted phases of these elements, in the same method. Most of those were relaxed by a learned potential and then loosely by DFT, which in a few left the potential's cell as it was. Where a further search of such a phase's structure and magnetic order ended lower and lowers the hull, that result counts.", "The crystal lies 9 meV per atom above another structure of this formula, one from OQMD in space group P6_3/mmc. That structure has a formation energy of −0.544 eV per atom and 17.5 Å³ per atom, and is listed with 12 atoms in its primitive cell. On its own mesh of k-points, that structure's gap is zero in r²SCAN.", "The relaxed crystal is itself among the listed phases, one from Alexandria.", "The magnetic order is undecided, since the lowest states are too close to rank with confidence.", "In its magnetic order, a distortion strains the crystal by up to 0.2% and shifts atoms by up to 0.02 Å, which is averaged out in the structure that is given."]}, "run_times": {"relaxation_and_ground_state": ["The learned potential PET-OMat, first guess at the structure, which DFT may not use (6 atoms): 10 s on 4 vCPUs (AMD EPYC).", "r²SCAN single point, 11 runs (spin-polarised): from 5 s (6 atoms, 108 k-points) to 2.0 min (24 atoms, 256 k-points) on 4 vCPUs, summing to 5.8 min.", "r²SCAN relaxation, 2 runs (spin-polarised): 6 s (6 atoms, 7×7×7 k-mesh, 6 steps) and 18 s (24 atoms, 98 k-points, 5 steps) on 16 vCPUs (AMD EPYC).", "r²SCAN relaxation (12 atoms, 200 k-points, spin-polarised, 5 steps): 17 s on 4 vCPUs (AMD EPYC 9R05).", "r²SCAN single point (6 atoms, 432 k-points, spin-polarised, light settings): 15 s on 4 vCPUs (Intel Xeon 6975P-C).", "r²SCAN single point with band energies (24 atoms, 256 k-points, bands at 182 k-points, spin-polarised): 1.7 min on 16 vCPUs (Intel Xeon).", "Together these used 60 vCPU-minutes."]}}